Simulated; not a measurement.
{"formula": "TbTi2Ga4", "space_group": "I4/mmm", "property": "electric field gradients and quadrupole couplings", "method": {"name": "r²SCAN", "program": "our DFT code", "known_error": "In our tests on 74 crystals, none a known magnet or with a U, 83 quadrupole couplings lay typically 10% from the measured ones, but small ones can be far off, and in four salts with nearly degenerate d orbitals Fe's Mössbauer splittings were mostly 1.6 to 3 times too large."}, "notes": ["The gradients are for atoms at rest. Vzz is the tensor's principal value of largest size. A coupling is the size of eQVzz/h, for the isotope's tabulated quadrupole moment Q (Stone, IAEA, INDC(NDS)-0833, 2021).", "The gradients are those of the magnetic state, whose order, uneven filling of the orbitals or slight distortion can give a site a gradient or an asymmetry that the structure's symmetry forbids. Where it makes a site's atoms differ, the largest is given. An NQR line leaves out the hyperfine field of that order, which would split it.", "In our tests on five metals of lanthanides with 4f in the core, each relaxed in both codes, our DFT code's and VASP's gradients at atoms other than the lanthanide and Pt differed by up to a quarter, and small ones and their asymmetries by more.", "Any hyperfine field from the 4f moments of Tb is left out.", "The remaining notes are on the crystal's structure and ground state.", "Tb is calculated as trivalent, with its 4f electrons held in the core, so their moment and levels are left out. Its PAW file is pslibrary's, regenerated with an added f projector that was set by agreement with VASP.", "r²SCAN can give a metal moments that are too large, or that the real one lacks, and can choose the wrong order."], "caution": "Some of these results are doubtful; see the notes after them.", "structure": {"cell": {"a": 6.684, "c": 5.547}, "sites": [["Tb", "2a", 0, 0, 0], ["Ti", "4d", 0, 0.5, 0.25], ["Ga", "8h", 0.3059, 0.3059, 0]], "relaxed_in": "r²SCAN", "starting_structure": "a calculated one from the Materials Project"}, "values": {"sites": {"Tb": {"Vzz_1e21_V_per_m2": null}, "Ti": {"Vzz_1e21_V_per_m2": -2.36, "asymmetry": 0.0, "isotope": "49Ti", "quadrupole_coupling_size_MHz": 14.1, "highest_NQR_line_MHz": 3.03}, "Ga": {"Vzz_1e21_V_per_m2": -6.36, "asymmetry": 0.4, "Vzz_axis": "at right angles to c", "isotope": "69Ga", "quadrupole_coupling_size_MHz": 26.3, "highest_NQR_line_MHz": 13.5}}}, "ground_state": {"method": "r²SCAN", "program": "our DFT code", "energy_above_hull_meV_per_atom": 26, "magnetic_order_without_4f_moments": "antiferromagnetic"}, "notes_on_the_results": {"notes": ["In 10²¹ V/m², Vzz comes out as +14.8 (asymmetry 0.00) at Tb. That isn't given as a value, since the 4f electrons are frozen as a round shell, which leaves out their own gradient.", "By Löwdin's projections, Ga's p orbital along the axis of Vzz holds 0.89 electrons, and the two across it 0.76 each on average. These counts move charge from anions to cations, so they compare only between sites with like neighbours, and to about 0.03 electron. In our tests an imbalance of under 0.2 electron followed the gradient poorly.", "At Ti, a coarser mesh of k-points may change the gradient by up to a quarter, or by 0.04 × 10²¹ V/m² where it is small."]}, "run_times": {"this_property": ["Our DFT code, r²SCAN single point with electric field gradients, 2 runs (14 atoms, spin-polarised): 37 s (360 k-points) and 68 s (768 k-points) on 16 vCPUs (AMD EPYC).", "Our DFT code, r²SCAN single point (14 atoms, 360 k-points, spin-polarised): 39 s on 16 vCPUs (AMD EPYC).", "Together these used 38 vCPU-minutes."]}}